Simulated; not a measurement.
{"formula": "AcCdSi", "space_group": "Imma", "property": "orbital make-up of the electronic states", "method": {"name": "r²SCAN, with Löwdin's projections of the states", "program": "our DFT code", "known_error": "In our tests on 61 crystals, our DFT code and VASP agreed within 0.05 eV on a centre and 1 point on a share nine times in ten, but another choice of orbitals often changes a share by 10 to 60% of itself, and typically moves a centre by 0.1 eV, or by 0.3 for an early metal's d and 0.7 for a metal's p."}, "notes": ["Our DFT code projects the states on free atoms' orbitals, made orthogonal by Löwdin's method, and our own script averages over energy, so counts and shares are approximate.", "A shell's centre is the mean energy of the middle 80% of its filled states, over all its element's atoms, and its marks are the means around their 10% and 90% points. Its count includes its share of the bonds, so a formally empty shell has one too.", "In our tests against measurement (in arXiv:1505.05245 and arXiv:2007.11150), r²SCAN put the d states of Zn and Cd 1.6 to 3.2 eV too high.", "Energies are from the Fermi level, and states are counted down to −12 eV, or −17 for Ac 6d, Cd 4d and Si 3p. A shell may have gaps between its marks, so its centre is a mean and needn't be a level. Weight in a distant band can pull a mark far out, and the centre too.", "Densities of states are of both spins, and are converged to about 5%, except beside narrow peaks and in dips. Those at the Fermi level are averaged over about 0.1 eV, so beside a steep edge they take in its tail.", "The rest of the states lies in shells that aren't named, such as most elements' outer s, or in no orbital, as between the atoms. Most metals' empty p shells aren't projected on, so their neighbours' counts and shares take in part of that weight.", "The d shell of Ac is wide enough to take in part of the neighbours' states, so its weight in the filled states and at the Fermi level can be too high.", "The f shell of Ac is empty in the free atom, so its count is mixed in from other states, and its weight in the filled states and at the Fermi level depends much on the projection.", "The values leave out spin–orbit coupling."], "structure": {"cell": {"a": 4.053, "b": 4.923, "c": 16.015}, "sites": [["Ac", "4e", 0, 0.25, 0.1421], ["Cd", "4e", 0, 0.25, 0.5404], ["Si", "4e", 0, 0.25, 0.7082]], "relaxed_in": "r²SCAN", "starting_structure": "a calculated one from the Alexandria database"}, "values": {"filled_shells": {"Ac 6d": {"electrons_per_atom": 2.6, "centre_eV": -2.29, "lower_mark_eV": -7.6, "upper_mark_eV": -0.3}, "Ac 5f": {"electrons_per_atom": 0.4, "centre_eV": -2.84, "lower_mark_eV": -8.3, "upper_mark_eV": -0.4}, "Cd 4d": {"electrons_per_atom": 9.9, "centre_eV": -9.21, "lower_mark_eV": -9.7, "upper_mark_eV": -8.7}, "Si 3p": {"electrons_per_atom": 3.0, "centre_eV": -3.38, "lower_mark_eV": -8.5, "upper_mark_eV": -1.2}}, "states_at_the_fermi_level_per_eV_per_atom": 0.51, "mean_states_per_eV_per_atom_in_ranges_from_the_fermi_level": {"−1.5 to 0 eV": 0.51, "−0.3 to 0 eV": 0.5, "0 to 0.3 eV": 0.49, "0 to 1.5 eV": 0.46}, "shares_at_the_fermi_level_percent": {"Ac 6d": 57, "Si 3p": 13, "Ac 5f": 8, "Cd 4d": 1, "the rest": 21}, "states_at_the_fermi_level_per_eV_per_atom_of_its_element": {"Ac 6d": 0.86, "Ac 5f": 0.13, "Cd 4d": 0.01, "Si 3p": 0.2}}, "ground_state": {"method": "r²SCAN", "program": "our DFT code", "energy_above_hull_meV_per_atom": 0, "magnetic_order": "none"}, "notes_on_the_results": {"notes": ["Within 1.5 eV of the Fermi level the density of states, per eV and atom and averaged over about 0.1 eV, is highest (0.72) at −1.35 eV. Within 1.5 eV of the Fermi level it is lowest (0.37) at +0.85 eV."]}, "run_times": {"this_property": ["Our DFT code, r²SCAN single point with density of states (6 atoms, 9×9×9 k-mesh, 17×17×17 k-mesh for the density of states): 42 s on 16 vCPUs (Intel Xeon)."]}}